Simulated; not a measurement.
{"subject": "Diffusion of one Mg adatom on monolayer MoTe₂", "series": ["Adatoms on monolayer MoTe₂, in which the adatom changes", "Mg adatoms on free-standing monolayers, in which the monolayer changes"], "substrate": "The cell has Mo₁₆Te₃₂ and one adatom, in 14.16 × 14.16 Å at 60°, and is 19.1 Å high. The sheet is free-standing, with no atom held, and its unstrained r²SCAN+rVV10 lattice constant is 3.540 Å. The clean slab was relaxed in each semilocal method, also from one random shake, which found nothing lower by over 0.02 eV.", "method": {"r²SCAN+rVV10": "Plane-wave PAW in the DFT code, with a cutoff of 450 eV (the middle of a smooth one), 2 × 2 k-points centred on Γ, Gaussian smearing of 0.01 eV extrapolated to zero, and a dipole correction. Spin is collinear, with a free moment. Each site and saddle is converged to 0.03 eV/Å on DFT's own forces, and each saddle's DFT curvature along its path is negative or nearly zero, unless a doubt says otherwise. Forces had an SCF tolerance of 1e-6 eV an atom, which is looser than the default. Each energy had the default, and the program's search for lower electronic states.", "rev-vdW-DF2": "Converged in the same way at its own lattice constant (-0.0%), with a cutoff of 420 eV. Its points began at r²SCAN+rVV10's, and it had no search of its own for other sites or paths.", "PBEsol": "Converged in the same way at its own lattice constant (-1.4%), with a cutoff of 420 eV. Its points began at r²SCAN+rVV10's, and it had no search of its own for other sites or paths.", "HSE06+D3(BJ)": "Single points on r²SCAN+rVV10's structures, at 420 eV, with the search for lower electronic states. D3 has its published weights, under which its coefficients can jump along a path, so the barriers are HSE06's without it. Only each route's highest saddle was repeated.", "search": "The learned potential PET-MAD-S v1.6.0, corrected to this case's 19 r²SCAN+rVV10 points, proposed the structures. From 8 unlike places it found 2 sites and traced 2 paths between sites. Exchange with the surface's atoms isn't covered. Every energy here is DFT's, but which sites a saddle joins, and the stability of each point in other directions, rest on that corrected potential.", "left_out": "The energies have no zero-point or thermal part, and no spin–orbit coupling. The cell is neutral, and the surface has no defects but those named."}, "known_errors": ["Against 87 measured barriers on flat faces, mostly of metals, r²SCAN+rVV10's median error is 26% (0.08 eV), more often too high than too low, which misses our mark of 20%. Between cases that share an adatom or a substrate and differ by over 0.1 eV, it has the right order in 169 of 186 pairs, with a mean error of 47% of the mean difference. The measurements have errors too, and those of different laboratories sometimes differ severalfold. Only 9 of them aren't on metals (Ge(001), Si(001), TiO2(110), graphene), and there the median error is 31% (0.09 eV), or 26% in PBEsol.", "Against 26 measured adsorption energies of metal atoms, nearly all on metals, r²SCAN+rVV10's median error is 26% (0.53 eV; always guessing the measured median gives 15%), and it binds too strongly in 21. That misses our mark of 10%.", "A harder search from other starts, begun on another potential, was made for 10 random cases of this sort. It changed 1 of 8 barriers by over 0.03 eV (+0.03 eV), and 1 more had a value in only one of the searches. Rearranged structures are only met by chance, and it met one over 0.1 eV below the usual search's lowest in none of those cases. In one its lowest site was 0.4 eV (15%) higher.", "In 5 random cases on sheets, a wider cell changed barriers by a mean of 0.01 eV (2% of their mean size) and at most 0.02 eV, and adsorption energies by a mean of 0.03 eV (1% of their mean size) and at most 0.08 eV. In 1 case the larger cell gave no barrier."], "meanings": "An adsorption energy is from the clean slab and the free atom, and is negative where the atom binds. A barrier for hopping is the highest saddle on the lowest route that was found from the adatom's lowest site to a copy of it, less that site's energy. A structure counts as rearranged, and not as a site, if an atom of the slab has left its place, or if the adatom lies over 2 Å below where it would touch the slab from above (by covalent radii).", "energies_eV": {"barrier for hopping, in the easiest direction": {"r²SCAN+rVV10": 0.075, "rev-vdW-DF2": 0.046, "PBEsol": 0.093, "HSE06": 0.041}, "adsorption energy": {"r²SCAN+rVV10": -0.347, "rev-vdW-DF2": -0.295, "PBEsol": -0.389, "HSE06+D3(BJ)": -0.487}}, "agreement_between_methods": ["The barrier for hopping spans 0.052 eV among these 4 methods, or 82% of their mean size.", "The adsorption energy spans 0.192 eV among these 4 methods, or 51% of their mean size.", "They agree on the sign of each energy that more than one of them gives."], "rates_per_second": {"about": "At 25, 100, 250 and 400 °C, for crossing one copy of that saddle from the site that its barrier counts from, by transition-state theory with no tunnelling or recrossing. Every method takes r²SCAN+rVV10's prefactors, which treat the adatom alone, on a held slab, as a quantum harmonic oscillator. The prefactors haven't been checked against measurements, and an error of 0.1 eV in a barrier changes a rate 49-fold at 25 °C and 5.6-fold at 400 °C.", "hopping, in the easiest direction": {"prefactor": "3.5e12, 3.5e12, 3.5e12, 3.5e12 (from vibrations of 2.5, 2.5 and 2.6 THz at the site, and 2.1 and 2.3 THz across the saddle)", "note": "The barrier is under 3 kT from 25 °C in r²SCAN+rVV10, rev-vdW-DF2 and HSE06, and from 100 °C in PBEsol. The motion is then no longer by separate hops, and the rate is only a scale.", "r²SCAN+rVV10": "1.9e11, 3.4e11, 6.6e11, 9.5e11", "rev-vdW-DF2": "5.8e11, 8.3e11, 1.3e12, 1.6e12", "PBEsol": "9.4e10, 1.9e11, 4.4e11, 7.0e11", "HSE06": "7.1e11, 9.7e11, 1.4e12, 1.7e12", "fastest_over_slowest": "7.6, 5, 3.2, 2.5"}}, "routes_in_r²SCAN+rVV10": {"barrier for hopping, in the easiest direction": "Routes of this height span the whole plane. On the corrected potential one of them has 2 moves, of 2.0 and 2.0 Å, and advances by (-1.8, -3.1) Å."}, "sites_and_saddles_in_r²SCAN+rVV10": {"lowest site": {"place": "the site above Mo", "nearest_neighbours_A": "2 Te at 3.20, 1 Te at 3.21", "height_over_the_clean_slab's_outermost_atom_A": 2.46, "most_displaced_atom_of_the_slab": "Mo, by 0.05 Å", "adatom's_Bader_charge_e": 0.54, "adatom's_Hirshfeld_moment_muB": 0.0, "highest_filled_and_lowest_empty_level_at_the_sampled_k_points_from_the_vacuum_eV": {"r²SCAN+rVV10": [-4.35, -3.69], "HSE06+D3(BJ)": [-4.45, -3.5]}, "atoms_around_the_adatom_A": "Mg 0.00 0.00 0.00; Te 1.79 1.04 -2.44; Te -0.01 -2.07 -2.44; Te -1.80 1.04 -2.44; Mo -0.01 0.00 -4.21; Te 3.55 -2.05 -2.45; Te -0.01 4.11 -2.46; Te -3.57 -2.05 -2.46"}, "saddle of the hop": {"energy_over_the_lowest_site_eV": 0.075, "place": "0.8 Å from a hexagon's centre", "nearest_neighbours_A": "1 Te at 3.30, 1 Te at 3.31", "height_over_the_clean_slab's_outermost_atom_A": 2.77, "most_displaced_atom_of_the_slab": "Mo, by 0.04 Å", "adatom's_Bader_charge_e": 0.37, "adatom's_Hirshfeld_moment_muB": 0.0, "highest_filled_and_lowest_empty_level_at_the_sampled_k_points_from_the_vacuum_eV": {"r²SCAN+rVV10": [-4.47, -3.71], "HSE06+D3(BJ)": [-4.58, -3.53]}, "adatom's_rough_share_of_the_motion_along_the_path": 0.97, "atoms_around_the_adatom_A": "Mg 0.00 0.00 0.00; Te -1.05 -1.47 -2.77; Te 0.75 1.65 -2.77; Te 2.51 -1.45 -2.75; Te -2.81 1.62 -2.74; Mo -1.03 0.59 -4.53"}, "other site 1": {"energy_over_the_lowest_site_eV": 0.044, "place": "a hexagon's centre", "nearest_neighbours_A": "3 Te at 3.27", "height_over_the_clean_slab's_outermost_atom_A": 2.54, "most_displaced_atom_of_the_slab": "Mo, by 0.04 Å", "adatom's_Bader_charge_e": 0.5, "adatom's_Hirshfeld_moment_muB": 0.0, "highest_filled_and_lowest_empty_level_at_the_sampled_k_points_from_the_vacuum_eV": {"r²SCAN+rVV10": [-4.38, -3.67]}, "atoms_around_the_adatom_A": "Mg 0.00 0.00 0.00; Te 1.79 -1.04 -2.53; Te -0.01 2.07 -2.53; Te -1.80 -1.04 -2.52; Mo 1.76 1.02 -4.30; Mo -0.01 -2.04 -4.30; Mo -1.77 1.02 -4.30"}}, "clean_surface": {"band_edges_on_a_Γ_centred_3x3_mesh_from_the_vacuum_eV": {"r²SCAN+rVV10": [-5.07, -3.9], "HSE06+D3(BJ)": [-5.21, -3.7]}, "the_same_at_the_k_points_of_the_adatom's_runs,_which_can_miss_the_edges": {"r²SCAN+rVV10": [-5.17, -3.78], "HSE06+D3(BJ)": [-5.31, -3.57]}}, "free_atom": {"moment_muB": {"r²SCAN+rVV10": 0.0, "rev-vdW-DF2": 0.0, "PBEsol": 0.0, "HSE06+D3(BJ)": 0.0}}, "run_times": ["r²SCAN+rVV10 scan of a sheet's lattice constant in the DFT code (3 atoms): 17 s on 8 vCPUs (AMD EPYC).", "r²SCAN+rVV10 relaxation of a clean slab (48 atoms): 219 s on 16 vCPUs (AMD EPYC).", "search for sites and paths on the learned potential PET-MAD-S v1.6.0 (49 atoms): 54 s on 8 vCPUs (AMD EPYC).", "r²SCAN+rVV10 single points that steer the search in the DFT code, 5 runs (49 atoms): 11 to 14 s each on one H100.", "search for sites and paths on the learned potential PET-MAD-S v1.6.0, corrected to the DFT points so far, 3 runs (49 atoms): 80 to 95 s each on 8 vCPUs (AMD EPYC, Intel Xeon).", "r²SCAN+rVV10 points that settle a minimum, and its search for lower states, in the DFT code, 2 runs (49 atoms): 38 to 42 s each on one H100.", "r²SCAN+rVV10 points that settle a saddle, and its search for lower states, in the DFT code (49 atoms): 52 s on one H100.", "r²SCAN+rVV10 single point of a clean slab, with the search for lower states, in the DFT code (48 atoms): 441 s on 16 vCPUs (Intel Xeon).", "r²SCAN+rVV10 states of a free atom in the DFT code (1 atoms): 36 s on 8 vCPUs (AMD EPYC).", "r²SCAN+rVV10 single point of a clean slab, for its band edges, in the DFT code (48 atoms): 10 s on 32 vCPUs (Intel Xeon).", "r²SCAN+rVV10 single points for the adatom's vibrations in the DFT code, 2 runs (49 atoms): 16 to 18 s each on one H100.", "rev-vdW-DF2 scan of a sheet's lattice constant in the DFT code (3 atoms): 22 s on 8 vCPUs (AMD EPYC).", "rev-vdW-DF2 relaxation of a clean slab, 2 runs (48 atoms): 20 to 241 s each on 16 vCPUs (Intel Xeon 6975P-C, Intel Xeon Platinum 8488C).", "rev-vdW-DF2 single point of a clean slab, with the search for lower states, in the DFT code (48 atoms): 79 s on 16 vCPUs (AMD EPYC).", "rev-vdW-DF2 states of a free atom in the DFT code (1 atoms): 15 s on 8 vCPUs (AMD EPYC).", "rev-vdW-DF2 points that settle a minimum, and its search for lower states, in the DFT code, 2 runs (49 atoms): 28 to 29 s each on one H100.", "rev-vdW-DF2 points that settle a saddle, and its search for lower states, in the DFT code (49 atoms): 30 s on one H100.", "PBEsol scan of a sheet's lattice constant in the DFT code (3 atoms): 17 s on 8 vCPUs (AMD EPYC).", "PBEsol relaxation of a clean slab, 2 runs (48 atoms): 15 to 191 s each on 16 vCPUs (AMD EPYC, Intel Xeon).", "PBEsol single point of a clean slab, with the search for lower states, in the DFT code (48 atoms): 82 s on 16 vCPUs (Intel Xeon).", "PBEsol states of a free atom in the DFT code (1 atoms): 6 s on 8 vCPUs (AMD EPYC).", "PBEsol points that settle a minimum, and its search for lower states, in the DFT code, 2 runs (49 atoms): 22 to 25 s each on one H100.", "PBEsol points that settle a saddle, and its search for lower states, in the DFT code (49 atoms): 32 s on one H100.", "HSE06+D3(BJ) single point of a clean slab, with the search for lower states, in the DFT code (48 atoms): 46 s on one H100.", "HSE06+D3(BJ) states of a free atom in the DFT code (1 atoms): 37 s on 8 vCPUs (AMD EPYC 9755).", "HSE06+D3(BJ) single point of a clean slab, for its band edges, in the DFT code (48 atoms): 9 s on one H100.", "HSE06+D3(BJ) single points, with the search for lower states, in the DFT code (49 atoms): 77 s on one H100."]}